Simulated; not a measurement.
{"formula": "K2ZrTe3O12", "space_group": "R-3m", "property": "effective masses", "method": {"name": "r²SCAN without spin–orbit coupling or phonons, as the bare bands' conductivity masses, averaged over each edge's carriers at 300 K", "program": "The DFT code and BoltzTraP2 26.3.1", "known_error": "In our tests against HSE06 with spin–orbit coupling, r²SCAN's mean masses were 8% off for the electrons of 12 semiconductors and 13% off for the holes of nine, which were mostly too light."}, "notes": ["A carrier's mass is the harmonic mean over directions.", "The distance to the next band is the least at one k-point, among the states within 0.1 eV of the edge.", "Coordinates of k are in the reciprocal axes of the conventional cell.", "The remaining notes are on the crystal's structure and ground state.", "The gap in r²SCAN is typically 20 to 30% too narrow, by our tests."], "values": {"electron_mass_mₑ": 0.49, "electron_masses_by_direction_mₑ": {"in the ab plane": 0.52, "along c": 0.46}, "electron_density_of_states_mass_mₑ": 0.48, "effective_density_of_conduction_states_at_300_K_per_cm3": 8.5e+18, "conduction_bottom_at": "Γ", "distance_to_the_next_conduction_band_eV": 2.86, "hole_mass_mₑ": 2.9, "hole_masses_by_direction_mₑ": {"in the ab plane": 6.1, "along c": 1.4}, "hole_density_of_states_mass_mₑ": 8.2, "effective_density_of_valence_states_at_300_K_per_cm3": 5.9e+20, "valence_top_at": "near k = (0.2, 0, 1.4)", "distance_to_the_next_valence_band_eV": 0.0}, "structure": {"cell": {"a": 7.216, "c": 18.129}, "sites": [["K", "6c", 0, 0, 0.3747], ["Zr", "3a", 0, 0, 0], ["Te", "9d", 0.5, 0, 0.5], ["O", "18h", 0.1319, 0.8681, 0.1877], ["O", "18h", 0.1354, 0.8646, 0.9342]], "relaxed_in": "r²SCAN", "starting_structure": "a calculated one from the Alexandria database"}, "ground_state": {"method": "r²SCAN", "program": "dft", "energy_above_hull_meV_per_atom": 0, "magnetic_order": "none"}, "run_times": {"this_property": ["r²SCAN single point with band energies, 3 runs (18 atoms, 50 k-points): from 9 s (bands at 1 k-point) to 36 s (bands at 32 k-points) on 4 vCPUs (Intel Xeon), summing to 64 s.", "r²SCAN single point with band energies, 4 runs (18 atoms, 50 k-points): from 9 s (bands at 320 k-points) to 18 s (bands at 196 k-points) on 16 vCPUs, summing to 53 s.", "BoltzTraP2, band interpolation and Boltzmann transport (18 atoms, 5 bands, 452 irreducible k-points): 15 s on 4 vCPUs (AMD EPYC).", "Together these used 19 vCPU-minutes."]}}